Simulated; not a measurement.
{"formula": "Na3LiTh2Te6", "space_group": "C2/m", "property": "Bader charges", "method": {"name": "r²SCAN+rVV10, with Bader's analysis of the density", "program": "our DFT code", "known_error": "In our tests on over 100 crystals, our DFT code's and VASP's mean charges of an element differed by 0.01 e in the median, and by about 0.3 e at most, in perchlorates, where our DFT code's match a calculation with all the electrons."}, "notes": ["A Bader charge is not an oxidation state: in a salt it's usually smaller, and in an alloy it also counts how the atoms share the space.", "Our own script averages the atoms' charges, and gives any maximum of the density on a bond between two like atoms of a non-metal or metalloid to those atoms.", "The values leave out spin–orbit coupling.", "The remaining notes are on the crystal's structure and ground state.", "The gap in r²SCAN+rVV10 is typically 20 to 30% too narrow, by our tests.", "With spin–orbit coupling a gap in r²SCAN+rVV10 is usually too narrow, so it needn't be nearer the real one than the gap without."], "values": {"mean_charges_e": {"Na": 0.85, "Li": 0.91, "Th": 2.07, "Te": -1.27}, "mean_basin_volumes_Å3": {"Na": 10.2, "Li": 4.6, "Th": 23.8, "Te": 50.5}}, "structure": {"cell": {"a": 7.774, "b": 13.458, "c": 7.817, "beta": 109.37}, "sites": [["Na", "2a", 0, 0, 0], ["Na", "4g", 0, 0.3335, 0], ["Li", "2d", 0, 0.5, 0.5], ["Th", "4h", 0, 0.1668, 0.5], ["Te", "4i", 0.2445, 0, 0.7397], ["Te", "8j", 0.2467, 0.3327, 0.738]], "relaxed_in": "r²SCAN+rVV10", "starting_structure": "a calculated one from the Alexandria database"}, "ground_state": {"method": "r²SCAN+rVV10", "program": "our DFT code", "energy_above_hull_meV_per_atom": 6, "magnetic_order": "none"}, "run_times": {"this_property": ["Our DFT code, r²SCAN+rVV10 single point with Bader charges (12 atoms, 96 k-points): 18 s on 16 vCPUs (Intel Xeon)."]}}